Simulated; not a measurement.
{"formula": "BaLuCuSe3", "space_group": "Cmcm", "property": "Bader charges", "method": {"name": "r²SCAN+rVV10, with Bader's analysis of the density", "program": "our DFT code", "known_error": "In our tests on over 100 crystals, our DFT code's and VASP's mean charges of an element differed by 0.01 e in the median, and by about 0.3 e at most, in perchlorates, where our DFT code's match a calculation with all the electrons."}, "notes": ["A Bader charge is not an oxidation state: in a salt it's usually smaller, and in an alloy it also counts how the atoms share the space.", "Our own script averages the atoms' charges, and gives any maximum of the density on a bond between two like atoms of a non-metal or metalloid to those atoms.", "The remaining notes are on the crystal's structure and ground state.", "r²SCAN+rVV10 puts Cu's and Ag's filled d levels too high, so such a compound's gap is typically 0.6 to 1.1 eV too narrow, and can close."], "values": {"mean_charges_e": {"Ba": 1.45, "Lu": 1.91, "Cu": 0.3, "Se": -1.22}, "mean_basin_volumes_Å3": {"Ba": 26.2, "Lu": 14.2, "Cu": 14.2, "Se": 31.2}}, "structure": {"cell": {"a": 4.102, "b": 13.871, "c": 10.422}, "sites": [["Ba", "4c", 0, 0.2531, 0.25], ["Lu", "4a", 0, 0, 0], ["Cu", "4c", 0, 0.5335, 0.25], ["Se", "4c", 0, 0.9331, 0.25], ["Se", "8f", 0, 0.3667, 0.5572]], "relaxed_in": "r²SCAN+rVV10", "starting_structure": "a calculated one, made by putting other elements into a structure from the Materials Project or the Crystallography Open Database and relaxing it with the learned potential PET-OMat"}, "ground_state": {"method": "r²SCAN+rVV10", "program": "our DFT code", "energy_above_hull_meV_per_atom": 0, "magnetic_order": "none"}, "run_times": {"this_property": ["Our DFT code, r²SCAN+rVV10 single point with Bader charges (12 atoms, 144 k-points): 79 s on 4 vCPUs (Intel Xeon)."]}}